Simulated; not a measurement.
{"material": "P-6m2 LiPd(0001) on I4/mmm In(101)", "family": "joints between two conductors", "design": {"substrate": "In", "film": "LiPd", "fit": 1}, "method": "One abrupt interface between two stoichiometric slabs in vacuum, at 0 K, with the film strained to the substrate. Indices are on the axes of each space group's standard setting. Each crystal was relaxed beforehand in r²SCAN+rVV10 in VASP. The learned potential PET-MAD ranked its faces and endings, and with D3 chose the arrangement, and but for magnetic metals and some other magnets set the film's thinning and inner displacements and each slab's far face, which DFT holds as they are. r²SCAN+rVV10 in our DFT code (PAW, 480 eV, dipole correction) relaxed up to 6 Å on each side of the interface, and the same atoms of each slab alone, for up to three pairs of endings. The values are those of the pair with the highest work of separation less the cost of its two cuts, which is the potential's less what the bare slabs gain in DFT.", "check_against_measurements": {"summary": "The works were compared with published values for 30 pairs. The 6 pairs of solid elements, whose values rest on estimated surface energies, were 0.27 J/m² off (root mean square), but the 24 of a metal on a carbide, nitride or boride, mostly measured as liquid drops and then raised by 28% (the median by which the solid metals' calculated surface energies exceed their liquids' measured surface tensions), were 1.3 J/m² too high on average, and their differences hardly beat predicting none (1.15 against 1.26 J/m²). The work functions of 41 faces, nearly all of elements, were 0.31 eV off, and 0.11 eV too low on average. Works between other compounds, and the distance, are unchecked. About a fifth of the library was added after this comparison: most of its magnets, ordered alloys and semimetals, every crystal of over 24 atoms, and those with Pr, Nd or a noble gas.", "properties": {"work of separation": {"bar": "missed, with an error in a change of 1.18 J/m², against a bar of 0.45 and 1.44 for predicting no change", "least_change_taken_as_resolved": "1.45 J/m²"}, "contact potential": {"bar": "missed, with an error in a change of 0.41 eV, against a bar of 0.30 and 0.82 for predicting no change", "least_change_taken_as_resolved": "0.45 eV"}}}, "warnings": ["Nothing tests how far the two crystals would react in time, or whether this interface could be grown. Other faces, endings or oxygen contents can give very different values."], "caution": "Some of these results are doubtful; see the notes after them.", "substrate": {"formula": "In", "space_group": "I4/mmm", "face": "(101)", "cells_in_the_ending": 1, "outer_planes_before_relaxing": "In, In at 2.7 Å", "bare_work_function_eV": 3.97}, "film": {"formula": "LiPd", "space_group": "P-6m2", "face": "(0001)", "cells_in_the_ending": 1, "outer_planes_before_relaxing": "Pd, Li at 2.1 Å", "on_the_relaxed_bare_face": "each element's outermost atom lies at a depth of 0.0 Å for Pd and 2.0 Å for Li", "note": "The lattice lengths are the unstrained crystal's, and the bare levels the strained film's.", "bare_work_function_eV": 5.26}, "fit": "13 cells of LiPd(0001) on 9 of In(101), with [7-5-20] along [010], in 85.8 Å² and 123 atoms; the film is strained by +0.3% and −0.3% in the plane and +0.1% along its normal", "values": {"work_of_separation_J_per_m2": 2.26, "shortest_distance_across_A": 2.61, "contact_potential_eV": 1.29}, "standard_errors": {}, "definitions": {"work_of_separation_J_per_m2": "The energy to part the interface into two relaxed slabs, with the film still strained.", "shortest_distance_across_A": "The shortest distance between an atom of the substrate and one of the film.", "contact_potential_eV": "The film's work function less the substrate's, on the bare faces that join."}, "search": ["the learned potential PET-MAD, with D3's dispersion, relaxed 32 placings of 2 pairs of endings, and has a work of separation of 2.48 J/m² for this one", "LiPd ends, before relaxing and in one cell of its face, in Pd, Li at 2.1 Å"], "other_endings": ["in the same DFT with LiPd ending in Li, Pd at 2.1 Å, which ranks 0.74 J/m² behind: contact potential −0.25 eV and work of separation 1.53 J/m², with a bare work function of 3.72 eV for LiPd and Li–In nearest across (its joined cell's furthest atom, of In, moved 0.46 Å)"], "bonding": "shortest distance across 2.61 Å (Pd–In, the film's atom first); contacts within 1.17 times their covalent radii and 0.7 Å of both atoms' shortest: Pd–In 31.5 per nm² at 2.61–3.09 Å", "structure": {"cell_A": [[9.921, 0.0, 0.0], [4.96, 8.646, 0.0], [0.0, 0.0, 36.0]], "symbols": "In In In In In In In In In In In In In In In In In In In In In In In In In In In In In In In In In In In In In In In In In In In In In Li Pd Li Pd Li Pd Li Pd Li Pd Li Pd Li Pd Li Pd Li Pd Li Pd Li Pd Li Pd Li Pd Li Pd Li Pd Li Pd Li Pd Li Pd Li Pd Li Pd Li Pd Li Pd Li Pd Li Pd Li Pd Li Pd Li Pd Li Pd Li Pd Li Pd Li Pd Li Pd Li Pd Li Pd Li Pd Li Pd Li Pd Li Pd Li Pd", "substrate_atoms": 45, "positions_from_the_learned_potential_A": [[1.65, 1.05, 6.52], [3.31, 0.06, 9.23], [3.31, 1.97, 11.86], [1.51, 0.93, 14.5], [14.61, 8.26, 17.19], [3.31, 3.93, 6.52], [4.96, 2.95, 9.23], [4.96, 4.85, 11.86], [3.25, 3.86, 14.47], [1.7, 2.73, 17.12], [4.96, 6.81, 6.52], [6.61, 5.83, 9.23], [6.61, 7.73, 11.86], [4.9, 6.65, 14.5], [12.88, 5.7, 17.13], [4.96, 1.05, 6.52], [6.61, 0.06, 9.23], [6.61, 1.97, 11.86], [4.85, 1.02, 14.51], [7.97, 8.62, 17.1], [6.61, 3.93, 6.52], [8.27, 2.95, 9.23], [8.27, 4.85, 11.86], [6.65, 3.79, 14.5], [4.88, 3.14, 17.12], [8.27, 6.81, 6.52], [9.92, 5.83, 9.23], [9.92, 7.73, 11.86], [8.22, 6.75, 14.44], [6.66, 5.63, 17.06], [8.27, 1.05, 6.52], [9.92, 0.06, 9.23], [9.92, 1.97, 11.86], [8.23, 0.97, 14.63], [6.33, 0.44, 17.2], [9.92, 3.93, 6.52], [11.57, 2.95, 9.23], [11.57, 4.85, 11.86], [9.95, 3.91, 14.49], [8.59, 3.02, 17.16], [11.57, 6.81, 6.52], [13.23, 5.83, 9.23], [13.23, 7.73, 11.86], [11.53, 6.85, 14.5], [9.86, 6.08, 17.09], [6.96, 5.63, 29.48], [5.82, 4.52, 27.58], [6.96, 5.63, 25.52], [5.82, 4.53, 23.48], [6.95, 5.67, 21.37], [5.8, 4.49, 19.38], [6.19, 2.97, 29.48], [5.05, 1.86, 27.58], [6.2, 2.97, 25.52], [5.06, 1.86, 23.5], [6.16, 2.97, 21.5], [5.05, 1.77, 19.41], [5.43, 0.31, 29.48], [9.25, 7.84, 27.58], [5.44, 0.31, 25.52], [9.25, 7.83, 23.48], [5.45, 0.28, 21.49], [9.34, 7.81, 19.26], [4.29, 4.96, 29.48], [3.15, 3.85, 27.58], [4.29, 4.97, 25.52], [3.15, 3.85, 23.49], [4.27, 4.96, 21.44], [3.16, 3.85, 19.22], [3.52, 2.3, 29.48], [2.38, 1.19, 27.58], [3.53, 2.31, 25.52], [2.4, 1.19, 23.49], [3.54, 2.33, 21.44], [2.37, 1.24, 19.41], [7.72, 8.29, 29.48], [6.58, 7.18, 27.58], [7.72, 8.29, 25.52], [6.59, 7.18, 23.48], [7.75, 8.3, 21.4], [6.59, 7.26, 19.2], [11.54, 4.3, 29.48], [10.4, 3.19, 27.58], [11.54, 4.3, 25.52], [10.4, 3.2, 23.51], [11.56, 4.28, 21.45], [10.34, 3.23, 19.43], [10.77, 1.64, 29.48], [9.63, 0.53, 27.58], [10.78, 1.64, 25.52], [9.65, 0.53, 23.53], [10.8, 1.69, 21.53], [9.64, 0.63, 19.59], [5.05, 7.63, 29.48], [3.91, 6.51, 27.58], [5.05, 7.63, 25.52], [3.93, 6.51, 23.51], [5.08, 7.66, 21.48], [4.0, 6.55, 19.44], [8.86, 3.63, 29.48], [7.73, 2.52, 27.58], [8.87, 3.64, 25.52], [7.73, 2.53, 23.53], [8.82, 3.64, 21.46], [7.64, 2.46, 19.53], [8.1, 0.97, 29.48], [11.92, 8.51, 27.58], [8.11, 0.98, 25.52], [11.92, 8.5, 23.53], [8.1, 0.99, 21.59], [12.02, 8.44, 19.61], [12.3, 6.96, 29.48], [11.16, 5.85, 27.58], [12.3, 6.96, 25.52], [11.16, 5.84, 23.5], [12.33, 6.91, 21.54], [11.23, 5.83, 19.41], [9.63, 6.29, 29.48], [8.49, 5.18, 27.58], [9.63, 6.3, 25.52], [8.49, 5.19, 23.47], [9.64, 6.27, 21.4], [8.45, 5.14, 19.2]], "relaxed_positions_A": [[1.65, 1.05, 6.52], [3.31, 0.06, 9.23], [3.31, 1.97, 11.86], [1.63, 1.04, 14.45], [14.57, 8.2, 17.21], [3.31, 3.93, 6.52], [4.96, 2.95, 9.23], [4.96, 4.85, 11.86], [3.36, 3.96, 14.44], [1.69, 2.71, 17.13], [4.96, 6.81, 6.52], [6.61, 5.83, 9.23], [6.61, 7.73, 11.86], [5.01, 6.73, 14.47], [12.83, 5.66, 17.14], [4.96, 1.05, 6.52], [6.61, 0.06, 9.23], [6.61, 1.97, 11.86], [4.95, 1.12, 14.47], [7.94, 8.6, 17.1], [6.61, 3.93, 6.52], [8.27, 2.95, 9.23], [8.27, 4.85, 11.86], [6.77, 3.84, 14.48], [4.86, 3.13, 17.12], [8.27, 6.81, 6.52], [9.92, 5.83, 9.23], [9.92, 7.73, 11.86], [8.31, 6.83, 14.43], [6.65, 5.63, 17.06], [8.27, 1.05, 6.52], [9.92, 0.06, 9.23], [9.92, 1.97, 11.86], [8.35, 1.04, 14.65], [6.28, 0.43, 17.22], [9.92, 3.93, 6.52], [11.57, 2.95, 9.23], [11.57, 4.85, 11.86], [10.05, 4.0, 14.51], [8.58, 3.01, 17.18], [11.57, 6.81, 6.52], [13.23, 5.83, 9.23], [13.23, 7.73, 11.86], [11.62, 6.95, 14.52], [9.84, 6.06, 17.09], [6.96, 5.63, 29.55], [5.82, 4.51, 27.65], [6.96, 5.63, 25.59], [5.82, 4.53, 23.53], [6.95, 5.66, 21.39], [5.8, 4.46, 19.38], [6.19, 2.97, 29.55], [5.05, 1.85, 27.65], [6.2, 2.97, 25.59], [5.06, 1.86, 23.56], [6.16, 2.98, 21.53], [5.05, 1.77, 19.44], [5.43, 0.31, 29.55], [9.25, 7.84, 27.65], [5.44, 0.31, 25.59], [9.26, 7.84, 23.53], [5.45, 0.29, 21.52], [9.33, 7.8, 19.28], [4.29, 4.96, 29.55], [3.15, 3.85, 27.65], [4.29, 4.97, 25.59], [3.15, 3.86, 23.53], [4.29, 4.96, 21.45], [3.15, 3.83, 19.27], [3.52, 2.3, 29.55], [2.38, 1.19, 27.65], [3.53, 2.31, 25.59], [2.4, 1.19, 23.54], [3.55, 2.33, 21.47], [2.37, 1.23, 19.43], [7.72, 8.29, 29.55], [6.58, 7.17, 27.65], [7.72, 8.29, 25.59], [6.6, 7.18, 23.53], [7.76, 8.3, 21.42], [6.59, 7.24, 19.24], [11.54, 4.3, 29.55], [10.4, 3.18, 27.65], [11.54, 4.3, 25.59], [10.4, 3.2, 23.55], [11.56, 4.28, 21.47], [10.34, 3.2, 19.45], [10.77, 1.64, 29.55], [9.63, 0.52, 27.65], [10.78, 1.64, 25.59], [9.65, 0.53, 23.58], [10.81, 1.68, 21.56], [9.63, 0.6, 19.61], [5.05, 7.62, 29.55], [3.91, 6.51, 27.65], [5.05, 7.63, 25.59], [3.93, 6.51, 23.56], [5.09, 7.65, 21.51], [3.98, 6.54, 19.45], [8.87, 3.63, 29.55], [7.73, 2.52, 27.65], [8.87, 3.64, 25.59], [7.73, 2.54, 23.58], [8.84, 3.65, 21.49], [7.65, 2.44, 19.57], [8.1, 0.97, 29.55], [11.92, 8.5, 27.65], [8.11, 0.98, 25.59], [11.93, 8.5, 23.58], [8.11, 0.98, 21.63], [12.0, 8.44, 19.63], [12.3, 6.96, 29.55], [11.16, 5.84, 27.65], [12.3, 6.96, 25.59], [11.16, 5.84, 23.54], [12.34, 6.91, 21.56], [11.21, 5.81, 19.43], [9.63, 6.29, 29.55], [8.49, 5.18, 27.65], [9.63, 6.3, 25.59], [8.49, 5.19, 23.52], [9.64, 6.27, 21.41], [8.45, 5.12, 19.23]], "largest_force_eV_per_A": 0.017}, "notes_on_the_results": {"warnings": ["The calculated cell of In differs in shape from its measured one by over 5%, so the fit and the strains may not be the real crystal's."]}, "run_times": ["structure search with the learned potential PET-MAD and D3 (123 atoms): 178 s on 16 vCPUs (AMD EPYC).", "r²SCAN+rVV10 relaxation of a slab in our DFT code, 5 runs (45 to 123 atoms): 72 to 244 s each on 16 vCPUs (AMD EPYC).", "r²SCAN+rVV10 single point of a slab in our DFT code, 5 runs (45 to 123 atoms): 33 to 254 s each on 16 vCPUs (AMD EPYC, Intel Xeon)."]}